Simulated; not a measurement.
{"formula": "Nb4Re", "space_group": "R-3m", "property": "orbital make-up of the electronic states", "method": {"name": "r²SCAN, with Löwdin's projections of the states", "program": "our DFT code", "known_error": "In our tests on 61 crystals, our DFT code and VASP agreed within 0.05 eV on a centre and 1 point on a share nine times in ten, but another choice of orbitals often changes a share by 10 to 60% of itself, and typically moves a centre by 0.1 eV, or by 0.3 for an early metal's d and 0.7 for a metal's p."}, "notes": ["Our DFT code projects the states on free atoms' orbitals, made orthogonal by Löwdin's method, and our own script averages over energy, so counts and shares are approximate.", "A shell's centre is the mean energy of the middle 80% of its filled states, over all its element's atoms, and its marks are the means around their 10% and 90% points. Its count includes its share of the bonds, so a formally empty shell has one too.", "Energies are from the Fermi level, and states are counted down to −12 eV, or −17 for Nb 4d. A shell may have gaps between its marks, so its centre is a mean and needn't be a level. Weight in a distant band can pull a mark far out, and the centre too.", "Densities of states are of both spins, and are converged to about 5%, except beside narrow peaks and in dips. Those at the Fermi level are averaged over about 0.1 eV, so beside a steep edge they take in its tail.", "The rest of the states lies in shells that aren't named, such as most elements' outer s, or in no orbital, as between the atoms. Most metals' empty p shells aren't projected on, so their neighbours' counts and shares take in part of that weight.", "These states are calculated without spin–orbit coupling, which would split Re 5d."], "structure": {"cell": {"a": 4.558, "c": 14.307}, "sites": [["Nb", "6c", 0, 0, 0.1962], ["Nb", "6c", 0, 0, 0.3966], ["Re", "3a", 0, 0, 0]], "relaxed_in": "r²SCAN", "starting_structure": "a calculated one from the Alexandria database"}, "values": {"filled_shells": {"Nb 4d": {"electrons_per_atom": 4.2, "centre_eV": -1.97, "lower_mark_eV": -3.9, "upper_mark_eV": -0.4}, "Re 5d": {"electrons_per_atom": 5.9, "centre_eV": -2.4, "lower_mark_eV": -3.8, "upper_mark_eV": -0.8}}, "states_at_the_fermi_level_per_eV_per_atom": 0.75, "mean_states_per_eV_per_atom_in_ranges_from_the_fermi_level": {"−1.5 to 0 eV": 1.22, "−0.3 to 0 eV": 0.92, "0 to 0.3 eV": 0.6, "0 to 1.5 eV": 0.53}, "shares_at_the_fermi_level_percent": {"Nb 4d": 74, "Re 5d": 7, "the rest": 18}, "states_at_the_fermi_level_per_eV_per_atom_of_its_element": {"Nb 4d": 0.7, "Re 5d": 0.27}}, "ground_state": {"method": "r²SCAN", "program": "our DFT code", "energy_above_hull_meV_per_atom": 0, "magnetic_order": "none"}, "notes_on_the_results": {"notes": ["Within 1.5 eV of the Fermi level the density of states, per eV and atom and averaged over about 0.1 eV, is highest (1.51) at −1.05 eV. It stays above half of that from −2.53 to −0.03 eV, which reaches beyond those 1.5 eV. Within 1.5 eV of the Fermi level it is lowest (0.45) at +0.65 eV."]}, "run_times": {"this_property": ["Our DFT code, r²SCAN single point with density of states (5 atoms, 9×9×9 k-mesh, 17×17×17 k-mesh for the density of states): 9 s on 16 vCPUs (AMD EPYC)."]}}